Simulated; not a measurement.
{"formula": "KIO3", "space_group": "R3m", "property": "relaxed structure and ground state", "method": {"name": "B3LYP", "program": "dft", "in_general": "The crystal is relaxed with density functional theory in a plane-wave PAW code, using B3LYP, a hybrid functional that was fitted to molecules, with a fifth of exact exchange, with spin. DFT starts from a learned potential's guess (PET-MAD or PET-OMat) where that lies near the starting structure, and from the starting structure too where the guess goes far. A few collinear magnetic orders are tried wherever a moment survives, and the relaxation keeps the starting symmetry unless such an order lowers it. All this is at 0 K, for perfectly ordered crystals, without zero-point energy, spin–orbit coupling, a Hubbard U or long-range dispersion forces. Here r²SCAN relaxes each crystal first and searches its magnetic orders. B3LYP then relaxes it again on a coarser k-mesh, and its energy is corrected to the usual mesh by the change that r²SCAN shows between the two. In HSE06, where we tested it, that leaves an error of about 2 meV per atom in an insulator, and up to 20 in a metal. Where both functionals give a crystal no moments and a gap of over 0.15 eV, and r²SCAN shows that the coarser mesh displaces its structure, that is corrected in the same way.", "caveats": ["At room temperature the crystal is triclinic, so a measurement may be of that form and not of this one."]}, "values": {"volume_Å3_per_atom": 19.45, "density_g_per_cm3": 3.65, "formation_energy_eV_per_atom": -0.872, "band_gap_eV": 4.4, "least_direct_gap_eV": 4.4, "magnetic_order": "none"}, "structure": {"cell": {"a": 6.324, "c": 8.425}, "sites": [["K", "3a", 0, 0, 0], ["I", "3a", 0, 0, 0.5247], ["O", "9b", 0.1474, 0.8526, 0.4258]], "relaxed_in": "B3LYP", "starting_structure": "a calculated one from the Materials Project", "before_relaxation": {"space_group": "R3m", "cell": {"a": 6.203, "c": 7.864}, "sites": [["K", "3a", 0, 0, 0], ["I", "3a", 0, 0, 0.4985], ["O", "9b", 0.1488, 0.8512, 0.3883]]}}, "notes_on_the_results": {"notes": ["Relaxed KIO₃: space group R3m, 5 atoms in the primitive cell, 19.45 Å³ per atom, 3.65 g/cm³", "Neighbours: K has 9 O (3 at 2.87 and 6 at 3.26 Å). I has 3 O at 1.82 Å [IO₃ trigonal pyramid]. O has 1 I at 1.82 Å and 3 K (1 at 2.87 and 2 at 3.26 Å).", "Formation energy: −0.872 eV per atom, from bcc K (space group Im-3m), solid I₂ (space group Cmce) and O₂ molecules.", "Magnetism: no moments.", "r²SCAN had relaxed the crystal to 17.87 Å³ per atom.", "Band gap (B3LYP): 4.40 eV, direct, at the zone-boundary point k = (0, 0, 1.5). On this structure r²SCAN's gap is 3.25 eV, and direct. Here k is in the reciprocal axes of the conventional cell."]}, "run_times": {"this_calculation": ["r²SCAN single point, 4 runs (5 atoms): from 1 s (32 k-points) to 6 s (108 k-points, spin-polarised) on 4 vCPUs (AMD EPYC), summing to 16 s.", "r²SCAN relaxation (5 atoms, 108 k-points, 8 steps): 11 s on 4 vCPUs (AMD EPYC).", "B3LYP relaxation (5 atoms, 32 k-points, 9 steps): 2.1 min on 16 vCPUs (Intel Xeon).", "r²SCAN single point with band energies, 2 runs (5 atoms, 108 k-points): 3 s (bands at 11 k-points) and 6 s (bands at 102 k-points) on 4 vCPUs (AMD EPYC).", "B3LYP single point (5 atoms, 54 k-points): 16 s on 16 vCPUs (Intel Xeon).", "Together these used 41 vCPU-minutes."]}}